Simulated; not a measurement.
{"step": "RhF6* → RhF5* + F*", "covered_by": "Si*, 20 in the cell, or 12.6 a nm²", "face": "MnP-type RhSi(011)", "about": "Part of a network of reactions for the thermal atomic layer deposition of RhSi on itself. The slab was cut from the crystal at rev-vdW-DF2's lattice (a = 5.570, b = 3.107, c = 6.393 Å), and is 7.0 Å thick, with its lowest 50% of atoms held and Si outermost. In rev-vdW-DF2 it had the lowest surface energy of 38 endings of 9 low-index faces that aren't polar, each in its smallest cell, at chemical potentials midway between those of the film's equilibria with its two neighbouring solids. In rev-vdW-DF2's tests of this slab with Cl, CO and an adatom, a finer k-mesh than the energies' moved an energy of adsorption by up to 0.02 eV (1.2%), and more held layers by 0.05 eV (3.8%), where the percentages are of those energies' mean size. The film is taken to be this form of the crystal, though it may grow in another, or be amorphous.", "method": "Plane-wave PAW DFT in our DFT code. rev-vdW-DF2 made the structures and vibrations, from starts that learned potentials proposed, and r²SCAN+rVV10, optB88-vdW and RPBE are single points on those structures. optB88-vdW is close kin to rev-vdW-DF2, so their agreement shows little. RPBE has no dispersion, so it binds large fragments too weakly, to the slab and to each other. A star marks what is adsorbed. Energies are electronic, with no zero-point energy unless they say so. PET-MAD ran with D3 dispersion. The slab is Rh48Si48, with its lowest 48 atoms held, in a cell of 1.58 nm² by 25 Å, with a dipole correction. Its k-mesh is 2×2 shifted for structures and 2×2 shifted for energies, which are extrapolated from a Gaussian smearing of 0.2 eV. Each energy had a search for lower electronic states. rev-vdW-DF2's also tested for a magnet, and the other methods have spin only where it found one. In a bond or a structure the slab's atoms are marked (s) and the layer's (l), and z is from the slab's highest atom under the layer alone. Atoms count as bonded within 1.22 times the sum of their covalent radii plus 0.1 Å, and hollows of different stacking aren't told apart. Wavenumbers are with the slab held still, so by the reduced mass the stretch of a bond to one of its atoms is too low, by up to about half where that atom is much the lighter. The layer is held still too, so the stretch of a heavy atom's bond to one of its light atoms can be several times too low. The layer serves as the surface. Its atoms stay near their places in the lowest arrangement found in which all touch the slab, and none of the slab's moves by over about 1.8 Å. Each energy is taken against that layer alone. Whatever the equation names is added to the whole layer. Whether such a layer would form, or last at a process's temperature, isn't tested here. Each reactant and product is at its lowest found, in a cell of its own with the whole layer. But RhF6* was sought by landing the free molecule, so a lower form may lie behind a barrier. A path may pass through such a form, and the values still count from the given one.", "the_layer_alone_in_rev-vdW-DF2": {"copies_by_their_bonds": {"Si to 2 Rh and 1 Si": 8, "Si to 1 Rh and 1 Si": 7, "Si to 1 Si": 3, "Si to 2 Rh": 1, "Si to 1 Rh and 2 Si": 1}, "contacts_of_bonding_length_between_copies": {"Si–Si": 27}}, "search": "The learned potential PET-MAD began 18 scans and 40 guesses with the bonds half made, and refined the lowest. DFT tried 2 of its lowest paths, and a lower one may exist. Moves between sites are taken to be faster than the step.", "known_errors": ["Against 15 barriers of small molecules on Ru, Rh, Ir and NiAl, derived from measurements (three are those of functionals that match molecular beams, one of them RPBE), the mean absolute error was 0.41 eV (46% of the mean size) in rev-vdW-DF2, 0.50 (55%) in r²SCAN+rVV10, 0.35 (39%) in optB88-vdW and 0.16 (18%) in RPBE. On average rev-vdW-DF2 put the 7 from the gas 0.56 eV (77%) too low, the 5 splittings on the surface 0.29 eV (31%) too low and the 3 recombinations 0.28 eV (22%) too high. In rev-vdW-DF2, 29 differences between them of over 0.2 eV (0.87 on average) were 58% off, and 86% had the right sign. So rev-vdW-DF2 missed our pass mark (0.2 eV and 25%, with differences under 50% off and 85% right in sign). RPBE met it. Trends between faces are barely tested. No measured case had a halogen, a precursor or a large ligand, or was on Mo or a silicide.", "In all 26 whole reactions that were checked against tabulated enthalpies (of metal halides, carbonyls and RuO₄), all four methods put the way from the gaseous precursor to the film too far uphill, by a mean 1.6 to 1.9 eV a molecule (47% to 57% of the mean size). Their spread doesn't show this error, and how it's shared among the steps is unknown.", "That check is of clean faces. Among spectators only two values were checked, water's binding among O on Ru and CO's barrier to burning among O on Rh (with 0.44 of a layer, against the measured 0.5), and the mean absolute error was 0.18 eV (20% of the mean size) in rev-vdW-DF2, 0.33 (37%) in r²SCAN+rVV10, 0.18 (21%) in optB88-vdW and 0.27 (30%) in RPBE. These are too few for a pass.", "A lower arrangement may exist. A fragment that is no step's reactant has seldom had such a start.", "Of 161 random states and tops on covered faces, a search twice as long from another seed found one lower by over 0.1 eV for 29 (18%), by 1.12 eV at most, and only a higher one for 25. It found one for 1 of the 2 that had none.", "In 14 random cases with no spin in the narrower cells, VASP's r²SCAN+rVV10 gave the saddles' heights over their two ends within 0.008 eV of this program's on average (1.0% of their mean size), and 0.04 eV at worst."], "outcome": "In DFT a rough band between a minimum of the reactants and one of the products showed no saddle above both, so the top is the highest minimum on it.", "top_above_the_reactants_eV": {"covered": {"rev-vdW-DF2": 0.0, "r²SCAN+rVV10": 0.0, "optB88-vdW": 0.0, "RPBE": 0.01, "range": "0.01 eV, of values near zero (0.00 eV without RPBE)"}}, "top_above_the_free_molecule_eV": {"covered": {"rev-vdW-DF2": -7.79, "r²SCAN+rVV10": -8.54, "optB88-vdW": -8.14, "RPBE": -6.51, "range": "2.03 eV, 26% of their mean size (0.75 eV without RPBE)", "signs": "agree"}, "clean": {"rev-vdW-DF2": -6.07, "r²SCAN+rVV10": -6.71, "optB88-vdW": -6.41, "RPBE": -5.2}}, "rise_of_the_top_from_the_clean_face_eV": {"rev-vdW-DF2": -1.72, "r²SCAN+rVV10": -1.82, "optB88-vdW": -1.74, "RPBE": -1.31, "range": "0.51 eV, 31% of their mean size (0.10 eV without RPBE)", "signs": "agree"}, "rates": {"about": "By transition-state theory, at kT/h over the highest in free energy of the top and the two sides, with no tunnelling, diffusion or count of equivalent paths. Where two fragments meet, a constant is per site, and is to be multiplied by both coverages. The adsorbate's atoms vibrate harmonically on a rigid slab, with imaginary modes and those under 50 cm⁻¹ raised to that, which understates the entropy of what is loosely bound. They leave out the layer's own vibrations and the entropy of its arrangements. The products apart have no energy here, so no rise to them is counted.", "°C": [200, 300, 400], "forward": {"rev-vdW-DF2_zero_point_change_to_the_top_eV": 0.0, "rev-vdW-DF2_prefactor_over_the_top_at_300_°C_per_s": "1.1e+13", "log10_rate_constant_per_s": {"rev-vdW-DF2": [13.0, 13.0, 13.1], "r²SCAN+rVV10": [12.9, 13.0, 13.1], "optB88-vdW": [13.0, 13.1, 13.1], "RPBE": [12.9, 13.0, 13.1], "range": [0.1, 0.1, 0.0], "range_without_RPBE": [0.1, 0.1, 0.0]}}, "from_the_gas": {"about": "Of an ideal gas that is trapped at every collision, and then either leaves or takes this step, on 15 sites a nm².", "collisions_per_site_and_s_at_10_Pa": [5500.0, 5000.0, 4600.0], "log10_chance_per_collision": {"rev-vdW-DF2": [0.0, 0.0, 0.0], "r²SCAN+rVV10": [0.0, 0.0, 0.0], "optB88-vdW": [0.0, 0.0, 0.0], "RPBE": [0.0, 0.0, 0.0], "range": [0.0, 0.0, 0.0], "range_without_RPBE": [0.0, 0.0, 0.0]}}}, "in_rev-vdW-DF2": {"apart": {"RhF6*": "F to 1 Si (×4)"}, "along_the_path": {"before": {"eV_against_the_top_on_the_structures_mesh": 0.0, "parting_Rh1–F6_Å": 2.26, "bonded": "F to 1 Si (×4)"}, "top": {"eV_against_the_top_on_the_structures_mesh": 0.0, "parting_Rh1–F6_Å": 2.26, "bonded": "F to 1 Si (×4)"}, "after": {"eV_against_the_top_on_the_structures_mesh": -2.5, "parting_Rh1–F6_Å": 3.06, "bonded": "Rh to 1 Si; F to 1 Si (×4)"}}, "at_the_top": {"bonds_to_the_slab_Å": {"F2–Si(l)": [1.71], "F5–Si(s)": [1.7], "F6–Si(l)": [1.68], "F7–Si(l)": [1.77]}, "own_bonds_Å": {"Rh1–F2": 2.21, "Rh1–F3": 1.89, "Rh1–F4": 1.92, "Rh1–F5": 2.15, "Rh1–F6": 2.26, "Rh1–F7": 2.14}, "bader_charge_e": -3.06, "bader_charges_e": {"Rh1": 1.39, "F2": -0.84, "F3": -0.54, "F4": -0.58, "F5": -0.86, "F6": -0.83, "F7": -0.8}, "work_function_eV": {"the_layer_alone": 4.66, "with_it": 5.66}, "wavenumbers_cm-1": "49 64 91 102 119 133 151 155 173 178 187 207 247 259 286 329 466 487 519 548 601", "structure_Å": "Rh1 0.00 0.00 3.38; F2 -2.00 0.46 2.58; F3 -0.88 -0.08 5.04; F4 1.78 -0.42 3.94; F5 1.02 0.20 1.50; F6 -0.45 -2.20 3.17; F7 0.39 2.10 3.36; Si(l) -2.63 1.07 1.11; Si(s) 0.64 0.43 -0.14; Si(l) -0.46 -2.89 1.64; Si(l) 0.74 3.20 2.02"}}, "notes": ["RhF6* is taken as it lands from the gas, with no full bond from its Rh to the slab. A form with one may be much lower, and may be the one in which it lands on another face.", "Past the top further bonds part, to give RhF4* + 2 F*, so the path doesn't end at the equation's products."], "doubts": ["Some of these results are doubtful; see the notes after them."], "notes_on_the_results": {"doubts": ["RhF6* moves an atom of the slab or the layer by 1.25 Å, so it doesn't simply lie on the face as that was cut.", "In rev-vdW-DF2 1 of 2 starts of RhF6* didn't stay as they were. The lowest of those became RhF4* + 2 F*, 2.05 eV below the given state, which may be short-lived.", "On PET-MAD 40 of 112 starts of RhF6* broke up, so it may split as it lands. Its state is only the lowest that stayed whole.", "The top moves an atom of the slab or the layer by 1.25 Å, so it doesn't simply lie on the face as that was cut."]}, "run_times": ["a search for a fragment's layers with the learned potential PET-MAD (132 atoms): 6,828 s on 16 vCPUs (AMD EPYC).", "anneals by molecular dynamics, and relaxations with a learned potential, and not DFT (116 atoms): 104 s on one shared H100.", "relaxations with a learned potential, and not DFT (116 atoms): 1 s on one shared H100.", "rev-vdW-DF2 relaxation of a slab in our DFT code, 5 runs (116 atoms): 104 to 280 s each on 16 vCPUs (AMD EPYC, Intel Xeon).", "rev-vdW-DF2 single point on a slab in our DFT code, with a search for lower electronic states, 4 runs (116 to 123 atoms): 42 to 806 s each on 16 vCPUs (AMD EPYC, Intel Xeon).", "a search for a fragment's poses with the learned potential PET-MAD (123 atoms): 1,816 s on 16 vCPUs (Intel Xeon).", "a search for a step's saddles with the learned potential PET-MAD (123 atoms): 1,949 s on 16 vCPUs (Intel Xeon).", "rev-vdW-DF2 search for a saddle and its ends in our DFT code, with the learned potential PET-MAD choosing the steps (123 atoms): 5,682 s on 16 vCPUs (Intel Xeon).", "r²SCAN+rVV10 single point on a slab in our DFT code, with a search for lower electronic states, 2 runs (116 to 123 atoms): 243 to 332 s each on 16 vCPUs (AMD EPYC, Intel Xeon).", "optB88-vdW single point on a slab in our DFT code, with a search for lower electronic states, 2 runs (116 to 123 atoms): 49 to 133 s each on 16 vCPUs (AMD EPYC, Intel Xeon).", "RPBE single point on a slab in our DFT code, with a search for lower electronic states, 2 runs (116 to 123 atoms): 36 to 52 s each on 16 vCPUs (AMD EPYC, Intel Xeon).", "rev-vdW-DF2 force constants of an adsorbate by finite differences in our DFT code, 2 runs (123 atoms): 332 to 443 s each on 16 vCPUs (AMD EPYC)."]}